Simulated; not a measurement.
{"reaction": "Ti(NMe2)3(NiPr2) → Ti(NMe2)3 + NiPr2", "what": "Loss of NiPr2 from (diisopropylamido)tris(dimethylamido)titanium as a radical, in the gas", "ligands": {"NMe2": "dimethylamido", "NiPr2": "diisopropylamido"}, "about": "Each species is calculated as one uncharged molecule in vacuum, in its lowest form found, whatever its form in a real solid, liquid or vapour. Molecules are chosen to fill series, and some have never been made.", "series": ["Loss of NiPr2 from M(NMe2)3(NiPr2) as a radical, in the gas", "Loss of X from Ti(NMe2)3X as a radical, in the gas", "Loss of NiPr2 from Ti(NiPr2)Z3 as a radical, in the gas"], "method": {"program": "The DFT code, in Gaussian basis sets, with all electrons and scalar relativity (X2C).", "structures": "Shapes, conformers and spins were searched with the learned potential OrbMol-v2. The lowest few of each spin were then relaxed in PBE0-D3(BJ), which also gave the harmonic vibrations. That used x2c-TZVPPall on C and H, and the energies' basis on other atoms.", "energies": "Single points on those structures, each with a search for lower electronic states, in x2c-TZVPPall (quadruple zeta from K on) with added diffuse functions, and with no counterpoise correction. Open shells are unrestricted, and so is a singlet where that lowers it. Each species has the spin that is lowest in ωB97M-V, which is the main method. ωB97M(2) is a double hybrid. Its second-order term can fail badly for a partly filled d shell, above all in the first row.", "thermal_terms": "An ideal gas at 1 bar, of rigid rotors with PBE0-D3(BJ)'s unscaled harmonic vibrations. The entropy of modes under about 100 cm⁻¹ is damped by Grimme's formula. Only one conformer counts, so entropies and free energies of floppy molecules are rough. All the methods share these terms, and the spin–orbit shift.", "charges_and_bond_orders": "Intrinsic charges and spin populations come from the DFT code's own form of intrinsic atomic orbitals, and bond orders are Wiberg–Mayer indices in similar orbitals.", "spin_orbit_coupling": "Only degenerate radicals' first-order lowering is counted, from their PBE0 orbitals, or for a free atom from the DFT code's built-in PBE atom."}, "check_against_measurements": "This reaction counts as unchecked, as the check had too few cases like it. On 30 measured transition metals' bond enthalpies (nearly all to F, Cl or methyl, and none of them to Zr or Hf), ωB97M-V is off by a mean of 18 kJ/mol (4.8%), and passes the marks that were set beforehand.", "check_of_the_search": "Of 139 random reactions that were searched again, with 2.5 times the effort and other random starts, 0 of 263 species and 2 of 32 saddles came out over 4 kJ/mol lower. The largest fall in a barrier was 41 kJ/mol (13%). The reaction enthalpies moved by a mean of 0.1 kJ/mol (0.04%). That leaves out 1 whose repeat hadn't ended.", "products_less_reactants": {"enthalpy_at_298_K_kJ_per_mol": {"ωB97M-V": 316.0, "PBE0-D3(BJ)": 312.8, "r²SCAN-D4": 317.8, "ωB97M(2)": 341.5}, "agreement": "The 4 values agree on its sign. They span 29 kJ/mol, or 9% of ωB97M-V's.", "its_parts_kJ_per_mol": {"ωB97M-V electronic energy": 325.7, "spin–orbit shift": 0.0, "PBE0-D3(BJ) zero-point energy": -11.4, "heating to 298 K": 1.8}, "PBE0-D3(BJ)_entropy_at_298_K_J_per_mol_K": 213, "ωB97M-V_Gibbs_energy_at_1_bar_kJ_per_mol": {"298 K": 253, "500 K": 209, "700 K": 167}, "D3(BJ)_dispersion's_part_of_PBE0's_value_kJ_per_mol": 45.4}, "the_broken_bond_in_PBE0-D3(BJ)": {"ligand": "NiPr2", "distances_Å": {"Ti–N": 1.904}, "bond_order": 0.97, "relaxed_force_constant_N_per_m": 290, "ligand's_intrinsic_charge_e": -0.31, "ligand's_Bader_charge_e": -0.51, "electronic_energy_to_part_the_unrelaxed_fragments_kJ_per_mol": 373, "their_relaxation_afterwards_kJ_per_mol": {"the rest": -34, "the ligand": -17}}, "ceilings_on_the_rate": {"method": "A rough ceiling, as no path was searched: the equilibrium constant, times the rate at which the two products would rejoin if every collision of hard spheres 5 Å across did so, and at most kT/h. A barrier to rejoining, a change of spin or the need to line up makes the real rate lower, perhaps by powers of ten. It's the forward rate alone, in the high-pressure limit, so a small molecule at a reactor's pressure can be far slower, and a surface far faster. The rates aren't checked against measurements, and an error of 10 kJ/mol changes one 8-fold at 300 °C. The methods share their entropies, whose error can be tenfold too, and isn't in the spread.", "200 °C": {"log10_of_the_rate_per_s": {"ωB97M-V": -14.1, "PBE0-D3(BJ)": -13.7, "r²SCAN-D4": -14.3, "ωB97M(2)": -16.9}, "spread_across_methods_in_powers_of_ten": 3.2, "in_ωB97M-V": {"set_by": "the products' parting", "ΔH_kJ_per_mol": 314, "log10_of_the_prefactor_of_exp(−ΔH/RT)_per_s": 20.6}}, "300 °C": {"log10_of_the_rate_per_s": {"ωB97M-V": -8.0, "PBE0-D3(BJ)": -7.7, "r²SCAN-D4": -8.2, "ωB97M(2)": -10.4}, "spread_across_methods_in_powers_of_ten": 2.6, "in_ωB97M-V": {"set_by": "the products' parting", "ΔH_kJ_per_mol": 313, "log10_of_the_prefactor_of_exp(−ΔH/RT)_per_s": 20.5}}, "400 °C": {"log10_of_the_rate_per_s": {"ωB97M-V": -3.8, "PBE0-D3(BJ)": -3.6, "r²SCAN-D4": -4.0, "ωB97M(2)": -5.8}, "spread_across_methods_in_powers_of_ten": 2.2, "in_ωB97M-V": {"set_by": "the products' parting", "ΔH_kJ_per_mol": 312, "log10_of_the_prefactor_of_exp(−ΔH/RT)_per_s": 20.4}}}, "species": [{"species": "Ti(NMe2)3(NiPr2)", "name": "(diisopropylamido)tris(dimethylamido)titanium", "formula": "C12H32N4Ti", "spin": "singlet", "starts_relaxed": {"by the learned potential": 48, "by DFT, until clearly higher": 2}, "in_PBE0-D3(BJ)": {"bonds_to_the_centre": [{"ligand": "NMe2", "count": 3, "distances_Å": {"Ti–N": 1.913}, "bond_order": 0.93, "relaxed_force_constant_N_per_m": 292, "ligand's_intrinsic_charge_e": -0.35}, {"ligand": "NiPr2", "count": 1, "distances_Å": {"Ti–N": 1.904}, "bond_order": 0.97, "relaxed_force_constant_N_per_m": 290, "ligand's_intrinsic_charge_e": -0.31}], "angles_degrees": {"N–Ti–N": [107, 109, 114]}, "centre's_charge_e": {"intrinsic": 1.31, "Bader": 2.12}, "dipole_moment_D": 0.37, "highest_filled_level_eV": -5.59, "orbital_gap_eV": 5.15, "zero_point_energy_kJ_per_mol": 1154.9, "entropy_at_298_K_J_per_mol_K": 695, "strongest_harmonic_infrared_bands_[cm⁻¹,km/mol]": [[992, 361], [1290, 158], [2960, 342], [2967, 451], [2993, 224]], "atoms_Å": "Ti 0.000 0.000 0.000; C -0.833 -1.058 2.681; N -0.986 -0.080 1.637; C -2.032 0.862 1.937; H -1.758 -1.634 2.837; H -0.584 -0.585 3.643; H -0.035 -1.761 2.442; H -2.122 1.612 1.149; H -1.847 1.392 2.884; H -3.009 0.364 2.036; C -0.620 -1.215 -2.583; N -1.154 -0.602 -1.394; C -2.590 -0.666 -1.353; H 0.471 -1.176 -2.587; H -0.975 -0.708 -3.493; H -0.920 -2.270 -2.666; H -2.950 -1.705 -1.386; H -2.976 -0.209 -0.442; H -3.041 -0.143 -2.210; C 2.900 -0.972 0.227; N 1.485 -1.190 0.112; C 1.159 -2.594 0.060; H 3.445 -1.382 -0.636; H 3.127 0.091 0.288; H 3.310 -1.455 1.126; H 1.639 -3.091 -0.796; H 0.080 -2.743 -0.035; H 1.487 -3.121 0.969; C -1.377 2.980 -1.440; C 0.127 2.750 -1.389; C 0.651 2.302 -2.747; N 0.494 1.806 -0.342; C 1.353 2.320 0.719; C 2.701 2.821 0.203; C 0.675 3.387 1.573; H -1.891 2.043 -1.664; H -1.745 3.355 -0.483; H -1.637 3.706 -2.214; H 0.594 3.715 -1.160; H 0.189 1.355 -3.031; H 1.732 2.158 -2.716; H 0.421 3.039 -3.520; H 1.562 1.470 1.388; H 2.580 3.731 -0.390; H 3.183 2.075 -0.429; H 3.368 3.058 1.034; H -0.243 3.000 2.014; H 1.335 3.715 2.380; H 0.425 4.266 0.974"}}, {"species": "Ti(NMe2)3", "name": "tris(dimethylamido)titanium", "formula": "C6H18N3Ti", "spin": "doublet", "⟨S²⟩_in_ωB97M-V": 0.754, "starts_relaxed": {"by the learned potential": 32, "by DFT, until clearly higher": 1}, "in_PBE0-D3(BJ)": {"bonds_to_the_centre": [{"ligand": "NMe2", "count": 3, "distances_Å": {"Ti–N": 1.912}, "bond_order": 0.94, "relaxed_force_constant_N_per_m": 294, "ligand's_intrinsic_charge_e": -0.37}], "angles_degrees": {"N–Ti–N": [120]}, "centre's_charge_e": {"intrinsic": 1.12, "Bader": 1.73}, "centre's_intrinsic_spin_population": 1.11, "dipole_moment_D": 0.0, "highest_filled_level_eV": -4.65, "orbital_gap_eV": 4.0, "zero_point_energy_kJ_per_mol": 640.9, "entropy_at_298_K_J_per_mol_K": 517, "strongest_harmonic_infrared_bands_[cm⁻¹,km/mol]": [[599, 210], [991, 456], [1292, 172], [2966, 762], [3002, 274]], "atoms_Å": "Ti 0.000 0.000 0.000; C 2.470 1.646 0.042; N 1.031 1.610 0.056; C 0.455 2.928 0.118; H 2.889 0.636 0.031; H 2.859 2.181 -0.837; H 2.869 2.151 0.934; H 0.750 3.463 1.033; H -0.637 2.882 0.096; H 0.770 3.545 -0.736; C -2.789 -0.985 0.243; N -1.807 -0.005 0.630; C -2.342 0.972 1.542; H -2.372 -1.697 -0.473; H -3.659 -0.514 -0.237; H -3.162 -1.555 1.107; H -2.731 0.500 2.455; H -1.574 1.685 1.849; H -3.170 1.542 1.092; C 1.922 -1.640 -1.560; N 0.781 -1.607 -0.683; C 0.298 -2.927 -0.370; H 1.687 -2.147 -2.507; H 2.773 -2.170 -1.108; H 2.254 -0.629 -1.811; H -0.545 -2.882 0.324; H -0.036 -3.466 -1.269; H 1.077 -3.539 0.106"}}, {"species": "NiPr2", "name": "diisopropylaminyl radical", "formula": "C6H14N", "smiles": "CC(C)[N]C(C)C", "spin": "doublet", "⟨S²⟩_in_ωB97M-V": 0.754}], "run_times": ["search over shapes, conformers and spins, with the learned potential OrbMol-v2, 3 runs (21 to 49 atoms): 61 to 816 s each on 4 vCPUs (AMD EPYC).", "PBE0-D3(BJ) relaxations and vibrations, in the DFT code (49 atoms): 656 s on 32 vCPUs (AMD EPYC).", "single points in four functionals, with PBE0's charges and bond orders, in the DFT code (49 atoms): 353 s on 32 vCPUs (AMD EPYC).", "PBE0-D3(BJ) relaxations and vibrations, in the DFT code (28 atoms): 239 s on 16 vCPUs (AMD EPYC).", "single points in four functionals, with PBE0's charges and bond orders, in the DFT code (28 atoms): 211 s on 16 vCPUs (AMD EPYC).", "PBE0-D3(BJ) relaxations and vibrations, in the DFT code (21 atoms): 71 s on 8 vCPUs (AMD EPYC).", "single points in four functionals, with PBE0's charges and bond orders, in the DFT code (21 atoms): 65 s on 8 vCPUs (AMD EPYC).", "PBE0-D3(BJ) single points of the two unrelaxed fragments, in the DFT code (28 atoms): 30 s on 16 vCPUs (AMD EPYC)."]}